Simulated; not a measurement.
{"formula": "Sc5Sn4", "space_group": "P6_3/mcm", "property": "plasma frequency and Fermi velocity", "method": {"name": "r²SCAN", "program": "The DFT code and BoltzTraP2 26.3.1", "known_error": "In our tests on 28 metals, its plasma frequencies missed the measured ones by 13% in the median and were mostly too high, most of all in the magnets Fe and FeSn, at 1.7 and 2.6 times the measured."}, "notes": ["BoltzTraP2 interpolated the bands from 2002 irreducible k-points. The sums over the Fermi surface are at 300 K, without spin–orbit coupling. The plasma frequency is Drude's, unscreened. All electrons are taken to have one mean free path λ, which isn't calculated. Correlations that make electrons heavier are left out.", "These are the figures of the magnetic order that is given, and can change much with that order."], "caution": "The crystal's structure or ground state is in some doubt; see the notes after the results.", "structure": {"cell": {"a": 8.816, "c": 6.163}, "sites": [["Sc", "4d", "1/3", "2/3", 0], ["Sc", "6g", 0.2715, 0, 0.25], ["Sn", "2b", 0, 0, 0], ["Sn", "6g", 0.6106, 0, 0.25]], "relaxed_in": "r²SCAN", "starting_structure": "a calculated one from the Open Quantum Materials Database"}, "values": {"plasma_frequency_eV": 1.8, "rms_fermi_velocity_1e5_m_per_s": 2.09, "resistivity_times_mean_free_path_1e-16_ohm_m2": 35.3, "lowest_plasma_frequency_eV": 1.44, "highest_plasma_frequency_eV": 2.35, "resistivity_times_mean_free_path_along_best_axis_1e-16_ohm_m2": 20.9, "resistivity_times_mean_free_path_along_worst_axis_1e-16_ohm_m2": 53.7}, "ground_state": {"method": "r²SCAN", "program": "dft", "energy_above_hull_meV_per_atom": 42, "magnetic_order": "antiferromagnetic"}, "notes_on_the_results": {"notes": ["The plasma frequency is 1.44 eV in the ab plane and 2.35 along c, with a root mean square of 1.80. On their own k-mesh, these sums have 0.65 states per eV and atom at the Fermi level.", "The resistivity times λ is 53.7 × 10⁻¹⁶ Ω m² in the ab plane and 20.9 along c, with a harmonic mean of 35.3.", "The remaining notes are on the crystal's structure and ground state.", "Another structure of this formula, one built by analogy with a form of Y₅Sn₄, in space group Pnma, lies 39 meV per atom below the crystal.", "DFT often gives a metal weak moments that the real one lacks, so this one's may not be real."]}, "run_times": {"this_property": ["r²SCAN single point with band energies, 14 runs (18 atoms, 288 k-points, spin-polarised): from 74 s (bands at 30 k-points) to 8.3 min (bands at 667 k-points) on 16 vCPUs (Intel Xeon), summing to 55 min.", "BoltzTraP2, band interpolation and Boltzmann transport, 6 runs (18 atoms, 22 bands): from 3 s (30 irreducible k-points) to 46 s (2,002 irreducible k-points) on 4 vCPUs (AMD EPYC), summing to 70 s.", "Together these used 15 vCPU-hours."]}}